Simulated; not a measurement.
{"formula": "Li3Ce2AgSe6", "space_group": "C2/m", "property": "effective masses", "method": {"name": "r²SCAN without spin–orbit coupling or phonons, as the bare bands' conductivity masses, averaged over each edge's carriers at 300 K", "program": "The DFT code and BoltzTraP2 26.3.1"}, "notes": ["A carrier's mass is the harmonic mean over directions.", "The distance to the next band is the least at one k-point, among the states within 0.1 eV of the edge.", "A density-of-states mass gives the effective density of states at 300 K, and can lie under the conductivity mass where a band isn't parabolic.", "Values are capped at 50 mₑ. A heavier mass is only rough, and the interpolation's noise can make it far too light.", "Coordinates of k are in the reciprocal axes of the conventional cell.", "The remaining notes are on the crystal's structure and ground state.", "r²SCAN leaves the 4f electron of trivalent Ce at the Fermi level, which can make an insulator a metal. A partly filled 4f shell has several states in r²SCAN, and a calculation can end in one that is up to 0.1 eV per atom above the lowest.", "r²SCAN puts Cu's and Ag's filled d levels too high, so such a compound's gap is typically 0.6 to 1.1 eV too narrow, and can close."], "caution": "Some of these results are doubtful; see the notes after them.", "values": {"electron_mass_mₑ": "over 50", "electron_masses_by_direction_mₑ": {"along b": "over 50", "along a": "over 50", "normal to the ab plane": "over 50"}, "electron_density_of_states_mass_mₑ": 27, "effective_density_of_conduction_states_at_300_K_per_cm3": 3.5e+21, "conduction_bottom_at": "zone-boundary point k = (0, 0, 0.5)", "distance_to_the_next_conduction_band_eV": 0.0, "hole_mass_mₑ": 1.6, "hole_masses_by_direction_mₑ": {"at 5° from [101]": 0.9, "along b": 1.8, "at 4° from [10−1]": 5.3}, "hole_density_of_states_mass_mₑ": 3.0, "effective_density_of_valence_states_at_300_K_per_cm3": 1.3e+20, "valence_top_at": "zone-boundary point k = (0, 1, 0)", "distance_to_the_next_valence_band_eV": 0.08}, "structure": {"cell": {"a": 7.065, "b": 12.192, "c": 6.888, "beta": 110.14}, "sites": [["Li", "2a", 0, 0, 0], ["Li", "4g", 0, 0.3367, 0], ["Ag", "2d", 0, 0.5, 0.5], ["Ce", "4h", 0, 0.1669, 0.5], ["Se", "4i", 0.2435, 0, 0.759], ["Se", "8j", 0.2441, 0.1705, 0.246]], "relaxed_in": "r²SCAN", "starting_structure": "a calculated one from the Alexandria database"}, "ground_state": {"method": "r²SCAN", "program": "dft", "energy_above_hull_meV_per_atom": 41, "magnetic_order": "none"}, "notes_on_the_results": {"notes": ["Electrons, whose edge lies at the zone-boundary point k = (0, 0, 0.5): 51 mₑ along b, 53 along a and 790 normal to the ab plane, with a harmonic mean of 75. Their density-of-states mass, with all bands and valleys, is 27.1 mₑ. At the edge's own wavevector, the next band lies 0.08 eV higher. Among the states within 0.1 eV of the edge, that vertical distance falls to zero.", "HSE06 puts the conduction bottom near k = (0.15, 0.02, 0.27), so the electrons' masses may differ from these.", "The gap of these bands, 0.67 eV, is well under HSE06's with spin–orbit coupling, 1.30, so their edges may be other states than the real ones, or have other shapes.", "The conduction band may be cerium's 4f, which r²SCAN misplaces.", "The remaining notes are on the crystal's structure and ground state.", "Its Ce comes out tetravalent, with no moment, which is doubtful in a compound without N, O, F or Cl: in our tests Ce was trivalent in all 30 such compounds that had a gap and a measured structure, though most of their formulas ask for that. So the real crystal, if it exists, may have moments on Ce, and then a narrower gap or none, whatever the method's usual error."], "on_the_method": {"known_error": "We have no test on bands as narrow as its electrons', whose masses depend strongly on the functional, and whose real carriers often hop as small polarons."}}, "run_times": {"this_property": ["r²SCAN single point with band energies, 5 runs (12 atoms, 100 k-points): from 10 s (bands at 297 k-points) to 32 s (bands at 320 k-points) on 16 vCPUs, summing to 1.7 min.", "r²SCAN single point with band energies (12 atoms, 100 k-points, bands at 30 k-points): 27 s on 4 vCPUs (Intel Xeon).", "BoltzTraP2, band interpolation and Boltzmann transport (12 atoms, 15 bands, 619 irreducible k-points): 47 s on 4 vCPUs (AMD EPYC).", "Together these used 32 vCPU-minutes."]}}